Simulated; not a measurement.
{"formula": "Rb2BaCaCl6", "space_group": "P2_1/c", "property": "refractive index and optical absorption", "method": {"name": "r²SCAN+rVV10 by independent particles, moved to HSE06's gap, without excitons, local fields, phonons or spin–orbit coupling", "program": "dft", "known_error": "In our tests on 54 crystals with direct gaps over 1.2 eV, it missed the refractive index measured below the gap by 3% on average, while Abbe numbers were about a quarter too high, and absorption near the edge was often only half the measured."}, "notes": ["The onsets rest on HSE06's gap, which is too narrow in such halides, and leave out excitons, which lower a real edge and so take back part of that error. In our tests on five, that gap lay from 1.5 eV under the measured edge of absorption to 0.3 above it.", "The remaining notes are on the crystal's structure and ground state.", "The gap of a halide in r²SCAN+rVV10 is typically 25 to 35% too narrow, by our tests."], "values": {"refractive_index_at_long_wavelengths": 1.62, "electronic_permittivity": 2.61, "refractive_index_at_589_nm": 1.64, "birefringence_at_long_wavelengths": 0.004, "birefringence_at_589_nm": 0.004, "abbe_number": 47, "onset_of_direct_absorption_at_1_per_μm_eV": 6.85, "onset_above_band_gap_eV": 0.07, "onset_of_direct_absorption_at_10_per_μm_eV": 7.41, "direct_absorption_at_589_nm_per_μm": 0, "efficiency_of_an_ideal_solar_cell_0.5_μm_thick_by_direct_absorption_percent": 0.0}, "structure": {"cell": {"a": 7.516, "b": 8.002, "c": 13.178, "beta": 124.28}, "sites": [["Rb", "4e", 0.2775, 0.0746, 0.7512], ["Ba", "2a", 0, 0, 0], ["Ca", "2d", 0.5, 0, 0.5], ["Cl", "4e", 0.1531, 0.0376, 0.2651], ["Cl", "4e", 0.261, 0.6844, 0.0553], ["Cl", "4e", 0.3833, 0.211, 0.0598]], "relaxed_in": "r²SCAN+rVV10", "starting_structure": "a calculated one from the Alexandria database"}, "ground_state": {"method": "r²SCAN+rVV10", "program": "dft", "energy_above_hull_meV_per_atom": 47, "magnetic_order": "none"}, "notes_on_the_results": {"notes": ["Every transition is moved up by 0.75 eV, which makes the least direct gap 6.80 eV, as in HSE06. The band gap in HSE06 is 6.78 eV, and without phonons nothing is absorbed between the two.", "The transition across r²SCAN+rVV10's least direct gap, at Γ, is allowed: its Kane energy 2|p|²/m is 2.31 eV, as a mean over polarisations. Another strong transition lies only 0.05 eV higher, and isn't counted.", "The polarisations' onsets lie close together: their spread, from where one reaches 1 per μm to where all do, is 0.04 eV.", "Up to 14 eV, the mean ε₂, smoothed by 0.1 eV, has peaks of 3.3 at 7.8 eV, 4.0 at 8.5 eV, 3.6 at 9.4 eV and 3.3 at 10.4 eV."]}, "run_times": {"this_property": ["HSE06 single point with band energies (20 atoms, 8 k-points, bands at 5 k-points): 16 s on 16 vCPUs (Intel Xeon).", "r²SCAN+rVV10 single point with independent-particle optics (20 atoms, 24 k-points, 12-point k-mesh for the optics, 223 bands, k·p interpolation between the k-points): 4.2 min on 4 vCPUs (Intel Xeon).", "r²SCAN+rVV10 single point with independent-particle optics (20 atoms, 24 k-points, 1 k-point for the optics, 89 empty bands): 26 s on 16 vCPUs (Intel Xeon).", "Together these used 28 vCPU-minutes."]}}